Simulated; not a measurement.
{"formula": "Sc2BiS", "space_group": "R3m", "property": "optical response and colour of a metal", "method": {"name": "r²SCAN", "program": "dft", "known_error": "In our tests on 21 metals, its reflectance near 633 nm missed the measured one by 4 percentage points in the median, but by 19 to 28 in copper, TiN and AuAl₂, and in an earlier test by 38 in VN."}, "notes": ["The spectrum is that of independent particles, without local fields or spin–orbit coupling. The free electrons' damping isn't calculated, but taken as 0.1 eV. The transitions between bands are smeared by 0.1 eV, and their lifetimes, which would smooth peaks and dips, are left out.", "A reflectance is a flat surface's at normal incidence, and the colour is that of its mirror reflection in daylight. They and ε are means over polarisations. The film is free-standing and has that mean ε, and the sunlight is AM1.5G. The sphere is far smaller than the wavelength, and a value for a range is a mean over photon energy.", "The lowest plasmon is taken as the first energy at which ε₁ rises through zero with an ε₂ under 2, or under 5 if that zero is sharp. The strongest peak of energy loss can lie far higher. Over 8 eV ε₁ often grazes zero, so the plasmon can be many eV wide, and another zero could have counted. Its energy hasn't been tested against measurement."], "structure": {"cell": {"a": 3.791, "c": 21.031}, "sites": [["Sc", "3a", 0, 0, 0], ["Sc", "3a", 0, 0, 0.1983], ["Bi", "3a", 0, 0, 0.4317], ["S", "3a", 0, 0, 0.6017]], "relaxed_in": "r²SCAN", "starting_structure": "a calculated one from the Alexandria database"}, "values": {"unscreened_plasma_energy_of_free_electrons_eV": 3.43, "least_unscreened_plasma_energy_over_polarisations_eV": 2.39, "polarisation_of_plasmon_and_onset": "across c", "lowest_plasmon_eV": 17.17, "interband_onset_eV": null, "reflectance_percent": {"450 nm": 42, "550 nm": 47, "633 nm": 53, "650 nm": 54}, "permittivity_at_633_nm": {"ε1": 0.94, "ε2": 18}, "interband_ε2": {"0.5 eV": 22, "0.75 eV": 13, "1 eV": 17, "1.25 eV": 20, "1.5 eV": 19, "2 eV": 17, "3 eV": 11, "5 eV": 6.9}, "colour_CIELAB": {"L*": 75, "a*": 2, "b*": 6, "C*": 6}, "sunlight_absorbed_by_an_opaque_piece_percent": 50, "daylight_through_a_10_nm_film_percent": 29, "width_of_hyperbolic_range_eV": 0.09, "absorption_of_a_small_sphere_in_water_um2_per_um3": {"400 to 700 nm": 18, "700 to 1350 nm": 5.8}, "mean_interband_ε2_from_800_to_2500_nm": 17}, "ground_state": {"method": "r²SCAN", "program": "dft", "energy_above_hull_meV_per_atom": 132, "magnetic_order": "none"}, "notes_on_the_results": {"notes": ["The free electrons' plasma energy is 3.43 eV (3.8 across c and 2.4 along c). The plasmon is given for light polarised across c, where the crystal conducts best. That polarisation's ε₁ first rises through zero at 0.97 eV, but with an ε₂ of 17 that is too damped to count as a plasmon. The lowest zero that is sharp, or has little loss, is the plasmon at 17.17 eV.", "Up to 8 eV, the mean ε₂ of the transitions between bands has local peaks of 21 at 1.8 eV and 6.2 at 7.0 eV. For light polarised across c, the ε₂ of the transitions between bands is already over 1 at 0.3 eV, the lowest energy that is looked at, so no onset is given. A clear window, in which it stays under 1 just above the plasmon, is looked for only where the plasmon lies under 5 eV.", "At 633 nm, by axis, ε is −3.6 + 17i across c and 10 + 20i along c. Depending on the polarisation, it reflects 55% across c and 49% along c, a contrast of 6 points.", "The absorption of a small sphere of it in water has no strong, clear peak between 0.5 and 5 eV, but rises to 69 μm² per μm³ by 5 eV. The sphere's plasmon needs ε₁ near −3.5 and a small ε₂.", "From 0.59 eV to 0.68 eV the crystal is hyperbolic: ε₁ is negative for one polarisation and positive for another, and in both larger in size than ε₂. The loss matters least at 0.62 eV, where ε is −29 + 25i across c and 13 + 10i along c. Its lower end is set by the positive ε₁, and just beyond it ε is 11 + 11i along c. Its upper end is set by the negative ε₁, and just beyond it ε is −20 + 20i across c."]}, "run_times": {"this_property": ["r²SCAN single point with independent-particle optics (4 atoms, 722 k-points, 361-point k-mesh for the optics, 58 bands, k·p interpolation between the k-points): 41 s on 4 vCPUs (AMD EPYC)."]}}